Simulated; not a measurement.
{"formula": "Ca2YIrO6", "space_group": "P2_1/c", "property": "surface energy and work function", "of": {"face": "(1 0 -1)", "termination": "O, with O at 0.19 Å, O at 0.58 Å and Ca at 1.09 Å beneath it as cut"}, "method": {"name": "r²SCAN on a slab", "program": "dft", "known_error": "In our r²SCAN tests on four faces of Fe and Ni, work functions were 0.25 to 1.0 eV too low, and Fe's mean surface energy matched measurement; other magnets' are untested."}, "notes": ["The slab was started in the crystal's magnetic order, and no other was tried at the face.", "The surface stress is rough: in our test on one face of a metal, it went from 0.8 to 1.9 N/m with the mesh and the thickness.", "The moments are sizes, for each element's outermost atoms, however deep those lie. Each is within a sphere whose radius is about 0.4 of its atom's shortest bond, so a change in that bond at the face changes the value by that alone.", "The cut breaks 13.0 Ca–O (2.35 to 2.62 Å), 4.3 Ir–O (1.96 Å) and 4.3 Y–O (2.23 Å) bonds per nm², for the two new faces together.", "The slab is bare and stoichiometric. A learned potential (PET-OMat) chose its cut and starting positions, from which r²SCAN relaxed it. A reconstruction may have been missed, and no other thickness was tried.", "The values leave out spin–orbit coupling.", "The remaining notes are on the crystal's structure and ground state.", "Without a U, r²SCAN can turn an insulating oxide or halide with moments into a metal.", "The magnetic orders were compared without spin–orbit coupling, which is strong on Ir, and can change which is lowest.", "r²SCAN can give a metal moments that are too large, or that the real one lacks, and can choose the wrong order."], "caution": "The crystal's structure or ground state is in some doubt; see the notes after the results.", "values": {"surface_energy_J_per_m2": 1.36, "work_function_eV": 4.49, "tensile_surface_stress_averaged_over_directions_N_per_m": 2.6, "outer_atoms_move_out_from_slab_middle_A": {"O": -0.28}, "moment_within_spheres_of_topmost_atoms_μB": {"Ir": 0.73}, "their_moment_within_spheres_in_the_crystal_μB": {"Ir": 0.86}}, "structure": {"cell": {"a": 5.552, "b": 5.776, "c": 9.64, "beta": 124.23}, "sites": [["Ca", "4e", 0.2688, 0.0582, 0.7504], ["Y", "2a", 0, 0, 0], ["Ir", "2d", 0.5, 0, 0.5], ["O", "4e", 0.1583, 0.0423, 0.2684], ["O", "4e", 0.2686, 0.6869, 0.0542], ["O", "4e", 0.3811, 0.2161, 0.0617]], "relaxed_in": "r²SCAN", "starting_structure": "a calculated one from the Alexandria database", "slab": {"atoms": 40, "thickness_A": 11.1, "surface_cell": {"a": 5.78, "b": 7.97, "gamma": 90.0}}}, "ground_state": {"method": "r²SCAN", "program": "dft", "energy_above_hull_meV_per_atom": 43, "magnetic_order": "ferromagnetic"}, "notes_on_the_results": {"notes": ["The remaining notes are on the crystal's structure and ground state.", "Spin–orbit coupling takes the ground state's density of states at the Fermi level from 0.28 to 0.21 per eV per atom.", "By the formula's charges, its Ir has four 5d electrons, and in an octahedron spin–orbit coupling usually leaves such an ion with no moment (J = 0). So the real crystal may well have no moments on Ir, and no order of them. In our tests K₂OsBr₆ and Ba₂YIrO₆ kept their moments even with the coupling, though both are really non-magnetic (Warzanowski et al., doi:10.1103/PhysRevB.108.125120, 2023; and Hammerath et al., arXiv:1707.06027, 2017)."]}, "run_times": {"this_property": ["The learned potential PET-OMat, first guess at the structure, which DFT may not use (20 atoms): 10 s on 4 vCPUs (AMD EPYC).", "The learned potential PET-OMat, screening and relaxations of candidate slabs, 3 runs (at most 96 atoms): from 98 s (1 face) to 11 min (14 faces) on 16 vCPUs (AMD EPYC), summing to 14 min.", "r²SCAN relaxation in a fixed cell, 4 runs (40 atoms, spin-polarised, cell with vacuum): from 90 s (35 k-points, 6 steps) to 7.7 min (49 k-points, 7 steps) on 16 vCPUs, summing to 17 min.", "r²SCAN single point, 7 runs (spin-polarised): from 39 s (20 atoms, 840 k-points) to 8.0 min (40 atoms, 100 k-points, cell with vacuum) on 16 vCPUs, summing to 19 min.", "r²SCAN single point with band energies (40 atoms, 70 k-points, bands at 29 k-points, spin-polarised, cell with vacuum): 2.5 min on 16 vCPUs (AMD EPYC).", "Together these used 14 vCPU-hours.", "These runs were for 4 cuts of its faces together."]}}